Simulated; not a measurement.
{"material": "SnSSe (Se–Sn–S from the bottom) on SnS₂, antiparallel", "series": ["One layer on SnS₂, antiparallel, on a common lattice: the upper layer changes", "SnSSe (Se–Sn–S from the bottom) on one layer, antiparallel, on a common lattice: the lower layer changes"], "method": "Plane-wave PAW DFT in VASP, with static nuclei and a dipole correction, for a free-standing stack. It's relaxed in r²SCAN+rVV10 at 380 eV and 12×12 k-points, and again in each of rev-vdW-DF2, optB86b-vdW and LDA, on that method's own lattice. The layers are strained to one lattice, at which their tensions cancel, so there is no moiré. HSE06-D3(BJ) gives single points on the r²SCAN+rVV10 structures, at 350 eV and 9×9 k-points. Levels are generalised Kohn–Sham ones, on the mesh and the lines of symmetry, or for HSE06 on its mesh and at the main method's edges and valleys. Spin–orbit coupling is left out unless it's named, and starts with spin were tried in r²SCAN+rVV10. Each layer's type of structure is assumed, and it may never have been made in that form. The whole upper layer is shifted along the cell's long diagonal, and at each shift only its mean place in the plane is held. Each stacking keeps its symmetry, which in the hollows is threefold. Barriers and stresses are read from a Fourier series through those energies and slopes. Real bilayers switch by moving their walls, so the barrier gives no coercive field. The FFT grids are set by hand, so that compared runs share them, and VASP warns wherever one is under its accurate size.", "definitions": "In the eclipsed stacking the facing anions lie over each other, and the hollow ones are a third and two thirds of the cell's long diagonal from it. A stacking's letters are its planes' sites from the bottom, with capitals for the anions and a space between layers. Two layers are parallel if the sites run the same way from the first plane of each to its second. The binding energy is against the layers alone on the same lattice, per area of one interface, and a spacing is between the facing planes of atoms. The potential's step is the electrostatic potential in the vacuum above less that below, and so is positive where the dipole points up. An electron's vacuum level is that much higher below than above. The polarisation is the dipole per area, which is ε₀ times the step. The moved electrons are those that cross the middle of a gap as the layers are put together.", "known_errors": ["Against measurements, r²SCAN+rVV10's mean absolute error, as a share of their mean, is 16% for the steps of BN's and four dichalcogenides' parallel stacks of 2 to 6 layers (chiefly Wang et al., arXiv:2108.07659, and Cao et al., arXiv:2407.20303; 14 values, mostly too low; 18% in changes between like cases, with 13 of 16 the right way; mark met); 2.8% for a BN bilayer's steps up to 1.7 GPa (arXiv:2609.30491; 5 values, mostly too high; 13% in changes between like cases, with 10 of 10 the right way; mark met); 6% for the splittings at K between the layers of WSe₂ (2 values; 36% in changes between like cases, with 1 of 1 the right way; mark met); 7% for bilayers' shear modes (10 values, mostly too low; 29% in changes between like cases, with 4 of 4 the right way; mark met); 6% for their breathing modes (7 values, mostly too low; 48% in changes between like cases, with 5 of 5 the right way; mark met); 51% for a shear wall's width in WS₂ (Weston et al., arXiv:1911.12664, who don't define it; 1 value, too high; mark missed); 0.3% for hexagonal layers' lattice constants, against their bulk crystals' (11 values, mostly too high; 2.2% in changes between like cases, with 53 of 53 the right way; mark met); 1.6% for the distances between layers' middles, against their bulk crystals' (13 values, mostly too high; 3.4% in changes between like cases, with 67 of 67 the right way; mark met). The marks are our own, and were set beforehand.", "Barriers and binding energies weren't checked against measurements. In an early sample of these bilayers, the bridge's energy differs from the RPA's by 6% (40 cases, and 30% at worst) in r²SCAN+rVV10, and by 77% (40 cases, mostly above, and 124% at worst) in HSE06-D3(BJ). Neither the RPA nor HSE06-D3(BJ) has its own spacings, on which that energy depends steeply.", "The LDA has no long-range dispersion. Its binding energies in an early sample of bilayers differ from r²SCAN+rVV10's by 34% (144 cases, mostly below, and 50% at worst).", "In an early sample, Quantum ESPRESSO differs from VASP by 7% (47 cases, mostly below, and at worst −9.9 against +1.9 mV) in the step, and 11% (56 cases, mostly below, and 18% at worst) in the bridge's energy. Each such percentage is the sum of the differences' sizes over the sum of the values'. A later case can differ by more than the sample's worst.", "A Janus layer's own step differs between the codes through Quantum ESPRESSO's potentials, which were made for PBE. In one MoSSe layer its step is 11% under VASP's with PseudoDojo's and 5% over with SG15's, while harder potentials move VASP's by under 2%.", "Band edges and gaps weren't checked against measurements. These methods' gaps, HSE06's included, are usually under a free layer's quasiparticle gap."], "layers_from_the_bottom": [{"layer": "SnS₂", "structure": "octahedral (T)", "r²SCAN+rVV10": {"own_lattice_constant_A": 3.655, "strain_percent": 1.07, "size_of_its_own_step_V": 0.0}}, {"layer": "SnSSe (Se–Sn–S from the bottom)", "structure": "octahedral (T)", "r²SCAN+rVV10": {"own_lattice_constant_A": 3.736, "strain_percent": -1.12, "size_of_its_own_step_V": 0.303}}], "symmetry": "The two hollow stackings aren't related by symmetry, so they can differ in energy, and their dipoles needn't be opposite.", "lattice_constant_A": {"r²SCAN+rVV10": 3.694, "rev-vdW-DF2": 3.715, "optB86b-vdW": 3.709, "LDA": 3.656}, "binding_energy_in_the_lower_hollow_meV_per_A2": {"r²SCAN+rVV10": 15.74, "LDA": 11.86}, "stackings": {"first hollow": {"sites": "AbC AcB", "spacing_A": {"r²SCAN+rVV10": 3.116, "rev-vdW-DF2": 2.951, "optB86b-vdW": 2.959, "LDA": 2.773}, "potential's_step_mV": {"r²SCAN+rVV10": -244.4, "rev-vdW-DF2": -203.7, "optB86b-vdW": -211.5, "LDA": -157.5, "HSE06-D3(BJ)": -278.2}, "upward_force_left_on_the_upper_layer_eV_per_A_per_cell": {"HSE06-D3(BJ)": -0.091}, "electrons_moved_up_1e12_per_cm2": {"r²SCAN+rVV10": [-1.94]}, "shear_mode_of_rigid_layers_per_cm": {"r²SCAN+rVV10": 17.8, "rev-vdW-DF2": 20.2, "optB86b-vdW": 20.1, "LDA": 23.3}, "breathing_mode_of_rigid_layers_per_cm": {"r²SCAN+rVV10": 29.7, "rev-vdW-DF2": 30.3, "optB86b-vdW": 30.4, "LDA": 32.7}, "gap_eV": {"r²SCAN+rVV10": 1.026, "rev-vdW-DF2": 0.612, "rev-vdW-DF2 with spin–orbit coupling": 0.473, "optB86b-vdW": 0.621, "LDA": 0.609, "HSE06": 1.442}, "valence_and_conduction_edges_against_the_vacuum_above_eV": {"r²SCAN+rVV10": [-6.544, -5.518], "rev-vdW-DF2": [-6.387, -5.776], "rev-vdW-DF2 with spin–orbit coupling": [-6.247, -5.774], "optB86b-vdW": [-6.337, -5.716], "LDA": [-6.31, -5.701], "HSE06": [-6.778, -5.336]}, "their_places": {"r²SCAN+rVV10": ["Γ, with 0% and 100% on the layers from the bottom", "M, with 73% and 27% on the layers from the bottom"], "rev-vdW-DF2 with spin–orbit coupling": ["Γ, with 0% and 100% on the layers from the bottom", "M, with 62% and 38% on the layers from the bottom"], "HSE06": ["Γ, with 0% and 100% on the layers from the bottom", "M, with 72% and 28% on the layers from the bottom"]}}, "second hollow": {"sites": "AbC BaC", "energy_over_the_first_hollow_meV_per_cell": {"r²SCAN+rVV10": 0.69, "optB86b-vdW": 3.0, "LDA": 4.51, "HSE06-D3(BJ)": 2.53}, "spacing_A": {"r²SCAN+rVV10": 3.136, "rev-vdW-DF2": 2.992, "optB86b-vdW": 3.003, "LDA": 2.839}, "potential's_step_mV": {"r²SCAN+rVV10": -258.7, "rev-vdW-DF2": -246.2, "optB86b-vdW": -251.9, "LDA": -214.3, "HSE06-D3(BJ)": -290.6}, "upward_force_left_on_the_upper_layer_eV_per_A_per_cell": {"HSE06-D3(BJ)": -0.091}, "electrons_moved_up_1e12_per_cm2": {"r²SCAN+rVV10": [-1.63]}, "shear_mode_of_rigid_layers_per_cm": {"r²SCAN+rVV10": 17.2, "rev-vdW-DF2": 18.6, "optB86b-vdW": 18.5, "LDA": 20.7}, "breathing_mode_of_rigid_layers_per_cm": {"r²SCAN+rVV10": 30.5, "rev-vdW-DF2": 31.5, "optB86b-vdW": 31.3, "LDA": 33.6}, "gap_eV": {"r²SCAN+rVV10": 1.016, "rev-vdW-DF2": 0.589, "rev-vdW-DF2 with spin–orbit coupling": 0.449, "optB86b-vdW": 0.598, "LDA": 0.584, "HSE06": 1.441}, "valence_and_conduction_edges_against_the_vacuum_above_eV": {"r²SCAN+rVV10": [-6.541, -5.525], "rev-vdW-DF2": [-6.384, -5.795], "rev-vdW-DF2 with spin–orbit coupling": [-6.244, -5.795], "optB86b-vdW": [-6.333, -5.735], "LDA": [-6.304, -5.721], "HSE06": [-6.777, -5.336]}, "their_places": {"r²SCAN+rVV10": ["Γ, with 0% and 100% on the layers from the bottom", "M, with 88% and 12% on the layers from the bottom"], "rev-vdW-DF2 with spin–orbit coupling": ["Γ, with 0% and 100% on the layers from the bottom", "M, with 86% and 14% on the layers from the bottom"], "HSE06": ["Γ, with 0% and 100% on the layers from the bottom", "M, with 87% and 13% on the layers from the bottom"]}}, "bridge": {"sites": "midway between the hollows", "energy_over_the_first_hollow_meV_per_cell": {"r²SCAN+rVV10": 16.64, "LDA": 25.67, "HSE06-D3(BJ)": 26.01}, "spacing_A": {"r²SCAN+rVV10": 3.251, "LDA": 2.977}, "potential's_step_mV": {"r²SCAN+rVV10": -267.1, "LDA": -214.6, "HSE06-D3(BJ)": -297.6}, "upward_force_left_on_the_upper_layer_eV_per_A_per_cell": {"HSE06-D3(BJ)": -0.085}}, "eclipsed": {"sites": "AbC CbA", "energy_over_the_first_hollow_meV_per_cell": {"r²SCAN+rVV10": 75.31, "optB86b-vdW": 87.62, "LDA": 87.97, "HSE06-D3(BJ)": 119.57}, "spacing_A": {"r²SCAN+rVV10": 3.846, "rev-vdW-DF2": 3.754, "optB86b-vdW": 3.747, "LDA": 3.704}, "potential's_step_mV": {"r²SCAN+rVV10": -324.0, "rev-vdW-DF2": -350.7, "optB86b-vdW": -354.9, "LDA": -318.8, "HSE06-D3(BJ)": -343.6}, "upward_force_left_on_the_upper_layer_eV_per_A_per_cell": {"HSE06-D3(BJ)": -0.072}}}, "sliding_between_the_hollows": {"change_in_the_step_from_the_first_to_the_second_mV": {"r²SCAN+rVV10": -14.3, "rev-vdW-DF2": -42.5, "optB86b-vdW": -40.5, "LDA": -56.8, "HSE06-D3(BJ)": -12.4}, "half_the_change_in_polarisation_pC_per_m": {"r²SCAN+rVV10": 0.063, "rev-vdW-DF2": 0.188, "optB86b-vdW": 0.179, "LDA": 0.252, "HSE06-D3(BJ)": 0.055}, "methods_agree_on_that_change's_sign": "yes", "methods_agree_on_the_lower_hollow": "yes", "barrier_from_the_lower_hollow_meV_per_cell": {"r²SCAN+rVV10": 16.64, "LDA": 25.67}, "barrier_from_the_lower_hollow_meV_per_A2": {"r²SCAN+rVV10": 1.408, "LDA": 2.217}, "barrier_from_the_higher_hollow_meV_per_cell": {"r²SCAN+rVV10": 15.95, "LDA": 21.16}, "largest_shear_stress_out_of_the_lower_hollow_MPa": {"r²SCAN+rVV10": 338.0, "optB86b-vdW": 414.0, "LDA": 545.0}}, "r²SCAN+rVV10_along_the_long_diagonal": {"shift_from_the_eclipsed_stacking_A": [0.0, 1.066, 2.133, 2.666, 3.199, 3.733, 4.266, 5.332], "energy_meV_per_cell": [75.31, 48.77, 0.0, 9.63, 16.64, 9.68, 0.69, 48.49], "spacing_A": [3.846, 3.548, 3.116, 3.197, 3.251, 3.206, 3.136, 3.547], "potential's_step_mV": [-324.0, -297.3, -244.4, -256.3, -267.1, -264.8, -258.7, -298.6]}, "r²SCAN+rVV10_structure_in_the_first_hollow": {"cell_A": [[3.1994, -1.8472, 0.0], [3.1994, 1.8472, 0.0], [0.0, 0.0, 24.0]], "fractional_positions": {"S": "0.0000 0.0000 0.3104; 0.6667 0.6667 0.4316; 0.3333 0.3333 0.6896", "Sn": "0.3333 0.3333 0.3710; 0.6667 0.6667 0.6288", "Se": "0.0000 0.0000 0.5615"}}, "run_times": ["r²SCAN+rVV10 relaxation in VASP, 15 runs (3 to 6 atoms): 54 to 340 s each on 8 vCPUs (AMD EPYC, Intel Xeon).", "r²SCAN+rVV10 relaxation in VASP, 6 runs (6 atoms): 249 to 504 s each on 16 vCPUs (AMD EPYC, Intel Xeon).", "r²SCAN+rVV10 single point and bands in VASP, 2 runs (6 atoms): 190 to 206 s each on 16 vCPUs (AMD EPYC).", "r²SCAN+rVV10 single points in VASP, 2 runs (6 atoms): 420 to 517 s each on 8 vCPUs (AMD EPYC, Intel Xeon).", "rev-vdW-DF2 relaxation in VASP, 18 runs (3 to 6 atoms): 32 to 243 s each on 8 vCPUs (AMD EPYC, Intel Xeon).", "rev-vdW-DF2 single point and bands in VASP, 2 runs (6 atoms): 101 to 116 s each on 8 vCPUs (AMD EPYC).", "rev-vdW-DF2 single point and bands with spin–orbit coupling in VASP, 2 runs (6 atoms): 428 to 463 s each on 16 vCPUs (AMD EPYC).", "rev-vdW-DF2 single points in VASP, 2 runs (6 atoms): 336 to 338 s each on 8 vCPUs (AMD EPYC).", "optB86b-vdW relaxation in VASP, 18 runs (3 to 6 atoms): 30 to 312 s each on 8 vCPUs (AMD EPYC, Intel Xeon).", "optB86b-vdW single point and bands in VASP, 2 runs (6 atoms): 109 to 168 s each on 8 vCPUs (AMD EPYC).", "optB86b-vdW single points in VASP, 2 runs (6 atoms): 225 to 285 s each on 8 vCPUs (AMD EPYC).", "LDA relaxation in VASP, 18 runs (3 to 6 atoms): 16 to 304 s each on 8 vCPUs (AMD EPYC, Intel Xeon).", "LDA single point and bands in VASP, 2 runs (6 atoms): 95 to 103 s each on 8 vCPUs (AMD EPYC).", "LDA single points in VASP, 2 runs (6 atoms): 148 to 197 s each on 8 vCPUs (AMD EPYC).", "HSE06-D3(BJ) single point in VASP, 4 runs (6 atoms): 609 to 1,789 s each on 32 vCPUs (AMD EPYC).", "r²SCAN+rVV10 single points with spin in VASP, 2 runs (6 atoms): 312 to 489 s each on 8 vCPUs (Intel Xeon).", "r²SCAN+rVV10 single points of the layers, together and alone, in VASP, 2 runs (6 atoms): 151 to 179 s each on 8 vCPUs (AMD EPYC)."]}